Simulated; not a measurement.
{"formula": "Nb2PtSe4S2", "space_group": "C2/m", "property": "electric field gradients and quadrupole couplings", "method": {"name": "r²SCAN+rVV10", "program": "dft", "known_error": "In our tests on 74 crystals, 83 quadrupole couplings of various elements lay typically 10% from the measured ones, and within 25% four times in five, though small ones can be far off."}, "notes": ["The gradients are for atoms at rest. Vzz is the tensor's principal value of largest size. A coupling is the size of eQVzz/h, for the isotope's tabulated quadrupole moment Q (Stone, IAEA, INDC(NDS)-0833, 2021). A site's number counts its element's sites in the structure's order.", "Spin–orbit coupling is left out, which can move the gradients at and beside Pt. In our tests it moved some heavy elements' by next to nothing, and Bi's in Bi₂Se₃ by over half."], "caution": "Some of these results are doubtful; see the notes after them.", "structure": {"cell": {"a": 12.395, "b": 3.343, "c": 10.158, "beta": 115.15}, "sites": [["Pt", "2a", 0, 0, 0], ["Nb", "4i", 0.325, 0, 0.7161], ["Se", "4i", 0.0005, 0, 0.2422], ["Se", "4i", 0.3394, 0, 0.4541], ["S", "4i", 0.2068, 0, 0.1236]], "relaxed_in": "r²SCAN+rVV10", "starting_structure": "a calculated one from the Open Quantum Materials Database"}, "values": {"sites": {"Pt": {"Vzz_1e21_V_per_m2": null}, "Nb": {"Vzz_1e21_V_per_m2": 4.55, "asymmetry": 0.64, "Vzz_axis": "at 84° to its shortest bond (to S)", "isotope": "93Nb", "quadrupole_coupling_size_MHz": 35.2, "highest_NQR_line_MHz": 5.67}, "Se1": {"Vzz_1e21_V_per_m2": -14.0, "asymmetry": 0.93}, "Se2": {"Vzz_1e21_V_per_m2": -3.58, "asymmetry": 0.08}, "S": {"Vzz_1e21_V_per_m2": 6.66, "asymmetry": 0.06, "isotope": "33S", "quadrupole_coupling_size_MHz": 11.2, "highest_NQR_line_MHz": 5.59}}}, "ground_state": {"method": "r²SCAN+rVV10", "program": "dft", "energy_above_hull_meV_per_atom": 21, "magnetic_order": "none"}, "notes_on_the_results": {"notes": ["In 10²¹ V/m², Vzz comes out as +9.19 (asymmetry 0.93) at Pt. That isn't given as a value, since it's what is left of large parts that cancel, on which our codes have disagreed.", "By Löwdin's projections, Nb's d orbitals hold 3.99 electrons, and dxy + dx²−y² − (dxz + dyz)/2 − dz² is +0.02, with z along the axis of Vzz. These counts move charge from anions to cations, so they compare only between sites with like neighbours, and to about 0.03 electron. A positive imbalance makes Vzz more positive, but uneven p orbitals, which aren't counted, often outweigh it.", "At Se1, Se2 and S, a coarser mesh of k-points may change the gradient by up to a quarter, or by 0.04 × 10²¹ V/m² where it is small.", "Where the asymmetry is near 1, Vzz's sign and axis say little."]}, "run_times": {"this_property": ["r²SCAN+rVV10 single point with electric field gradients, 2 runs (9 atoms): 24 s (1,152 k-points) and 41 s (2,304 k-points) on 16 vCPUs (AMD EPYC).", "r²SCAN+rVV10 single point (9 atoms, 480 k-points): 17 s on 16 vCPUs (AMD EPYC).", "Together these used 22 vCPU-minutes."]}}